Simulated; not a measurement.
{"formula": "Pd5AuP", "space_group": "P4/mmm", "property": "optical response and colour of a metal", "method": {"name": "r²SCAN", "program": "dft", "known_error": "In our tests on 21 metals, its reflectance near 633 nm missed the measured one by 4 percentage points in the median, but by 19 to 28 in copper, TiN and AuAl₂, and in an earlier test by 38 in VN."}, "notes": ["The spectrum is that of independent particles, without local fields or spin–orbit coupling. The free electrons' damping isn't calculated, but taken as 0.1 eV. The transitions between bands are smeared by 0.1 eV, and their lifetimes, which would smooth peaks and dips, are left out.", "A reflectance is a flat surface's at normal incidence, and the colour is that of its mirror reflection in daylight. They and ε are means over polarisations. The film is free-standing and has that mean ε, and the sunlight is AM1.5G. The sphere is far smaller than the wavelength, and a value for a range is a mean over photon energy.", "The lowest plasmon is taken as the first energy at which ε₁ rises through zero with an ε₂ under 2, or under 5 if that zero is sharp."], "structure": {"cell": {"a": 3.931, "c": 6.936}, "sites": [["Pd", "1a", 0, 0, 0], ["Pd", "4i", 0, 0.5, 0.3], ["Au", "1c", 0.5, 0.5, 0], ["P", "1b", 0, 0, 0.5]], "relaxed_in": "r²SCAN", "starting_structure": "a calculated one, made by putting other elements into a structure from the Materials Project or the Crystallography Open Database and relaxing it with the learned potential PET-OMat"}, "values": {"unscreened_plasma_energy_of_free_electrons_eV": 5.31, "least_unscreened_plasma_energy_over_polarisations_eV": 4.46, "polarisation_of_plasmon_and_onset": "across c", "lowest_plasmon_eV": null, "interband_onset_eV": null, "reflectance_percent": {"450 nm": 51, "550 nm": 55, "633 nm": 58, "650 nm": 58}, "permittivity_at_633_nm": {"ε1": -4.1, "ε2": 17}, "interband_ε2": {"0.5 eV": 50, "0.75 eV": 45, "1 eV": 32, "1.25 eV": 25, "1.5 eV": 22, "2 eV": 17, "3 eV": 13, "5 eV": 4.9}, "plasmonic_quality_−ε1/ε2_at_633_nm": 0.24, "colour_CIELAB": {"L*": 79, "a*": 1, "b*": 3, "C*": 4}, "sunlight_absorbed_by_an_opaque_piece_percent": 38, "daylight_through_a_10_nm_film_percent": 27, "width_of_hyperbolic_range_eV": 0.0, "absorption_of_a_small_sphere_in_water_um2_per_um3": {"400 to 700 nm": 17, "700 to 1350 nm": 5.3}, "mean_interband_ε2_from_800_to_2500_nm": 35}, "ground_state": {"method": "r²SCAN", "program": "dft", "energy_above_hull_meV_per_atom": 0, "magnetic_order": "none"}, "notes_on_the_results": {"notes": ["The free electrons' plasma energy is 5.31 eV (5.7 across c and 4.5 along c). The plasmon is given for light polarised across c, where the crystal conducts best. That polarisation's ε₁ first rises through zero at 5.99 eV, but with an ε₂ of 3.9 that is too damped to count as a plasmon. With such a loss a zero counts only if its width is under a fifth of its energy, and this one's width is 4.84 eV. That polarisation has no plasmon up to 24 eV.", "For light polarised across c, the ε₂ of the transitions between bands is already over 1 at 0.3 eV, the lowest energy that is looked at, so no onset is given.", "At 633 nm, by axis, ε is −6.8 + 16i across c and 1.3 + 20i along c. Depending on the polarisation, it reflects 60% across c and 52% along c, a contrast of 8 points.", "The absorption of a small sphere of it in water has no strong, clear peak between 0.5 and 5 eV, but rises to 91 μm² per μm³ by 5 eV. The sphere's plasmon needs ε₁ near −3.5 and a small ε₂.", "From 1.69 eV to 2.35 eV, ε₁ is negative for one polarisation and positive for another, and that is the widest of several such stretches. But to count as hyperbolic it has to be larger in size than ε₂ in both, and no such range is 0.05 eV wide. Within that stretch it comes nearest at 2.16 eV, where ε is −5.2 + 15i across c and 1.9 + 19i along c."]}, "run_times": {"this_property": ["r²SCAN single point with independent-particle optics (7 atoms, 576 k-points, 58 empty bands): 11 min on 4 vCPUs (AMD EPYC)."]}}